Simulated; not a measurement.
{"formula": "Ag2PbMgF6", "space_group": "P2_1/c", "property": "Bader charges", "method": {"name": "r²SCAN, with Bader's analysis of the density", "program": "our DFT code", "known_error": "In our tests on over 100 crystals, our DFT code's and VASP's mean charges of an element differed by 0.01 e in the median, and by about 0.3 e at most, in perchlorates, where our DFT code's match a calculation with all the electrons."}, "notes": ["A Bader charge is not an oxidation state: in a salt it's usually smaller, and in an alloy it also counts how the atoms share the space.", "Our own script averages the atoms' charges, and gives any maximum of the density on a bond between two like atoms of a non-metal or metalloid to those atoms.", "The values leave out spin–orbit coupling.", "The remaining notes are on the crystal's structure and ground state.", "r²SCAN puts Cu's and Ag's filled d levels too high, so such a compound's gap is typically 1 to 2 eV too narrow, and can close.", "With spin–orbit coupling a gap in r²SCAN is usually too narrow, so it needn't be nearer the real one than the gap without."], "values": {"mean_charges_e": {"Ag": 0.77, "Pb": 1.6, "Mg": 1.79, "F": -0.82}, "mean_basin_volumes_Å3": {"Ag": 18.9, "Pb": 20.3, "Mg": 4.5, "F": 13.7}}, "structure": {"cell": {"a": 5.799, "b": 5.988, "c": 10.087, "beta": 124.23}, "sites": [["Ag", "4e", 0.2729, 0.0658, 0.7509], ["Pb", "2a", 0, 0, 0], ["Mg", "2d", 0.5, 0, 0.5], ["F", "4e", 0.1538, 0.0519, 0.2805], ["F", "4e", 0.2897, 0.6717, 0.0661], ["F", "4e", 0.4117, 0.2201, 0.0704]], "relaxed_in": "r²SCAN", "starting_structure": "a calculated one from the Alexandria database"}, "ground_state": {"method": "r²SCAN", "program": "our DFT code", "energy_above_hull_meV_per_atom": 41, "magnetic_order": "none"}, "run_times": {"this_property": ["Our DFT code, r²SCAN single point with Bader charges (20 atoms, 140 k-points): 15 s on 16 vCPUs (Intel Xeon)."]}}